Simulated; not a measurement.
{"what": "The least recoil energy that knocks O₂S off a surface, as in sputtering and in the ion step of plasma atomic layer etching", "surface": "a monolayer of MoS₂, then modified (added O: 16 in the cell, or 11.5 per nm²)", "kick": "It's given to the group O₂S, led by its O, along the outward normal. All its atoms get the same velocity, whereas a real collision usually hits one. Of a recoil of the O alone, only 25% would be the motion of the group as a whole, so its threshold could be quite different.", "series": "Other records change the material, its ending, the modifier, its coverage, the kicked atoms or the angle.", "method": "Born–Oppenheimer molecular dynamics in plane-wave PAW DFT, with r²SCAN in VASP, a cutoff of 400 eV and no dipole correction. It has Γ alone, Gaussian smearing of 0.08 eV, whose free energy it follows, and the PAW files Mo, O and S.", "search": "The kicked atoms are given one common velocity, and the rest start still, at 0 K. Velocity Verlet moves them on VASP's forces, with no thermostat and a time step that keeps each move under about 0.1 Å. As bonds stretch, the electrons are solved again from spin-polarised starts, and a lower state is taken. A trial near the threshold then goes back to about where that state became the lower. The energy that it still gains is added to the outward motion of the kicked atoms and their ligands. A trial ends once the leading atom has turned back, or has come clear, with whatever it carries, by 2.5 Å more than the covalent radii's sum and at least 4 Å, or by 0.8 Å less once it's over the whole slab and pulled by under 0.2 eV/Å. One that does neither in 1.6 ps or 700 steps, or that nears the slab's next image, counts as not leaving. One that is clear counts as leaving if it has energy to spare. That is its kinetic energy along the normal, less the binding that remains and the numerical drift of the total energy, of which a hot molecule, or one with atoms that weren't kicked, is charged only its rise's share. The binding comes from the slab and the fragment calculated apart, each neutral and as it stands. Kicks are tried until one that takes it off and one that doesn't lie within 6%. That assumes that a stronger kick never does less, which can fail where the atom runs into others or can take them with it.", "limits": "This is one site and one direction, and counts only the first flight. What leaves is taken to be neutral, and the electrons stay in their lowest state that was found. Their total spin is free to change, which a real flight may be too quick for, and would then cost more. There are no vibrations, which would spread the threshold, and no spin–orbit coupling, which would lower it for a heavy open-shell atom. It isn't the ion energy at which sputtering begins, since an ion passes on only part of its energy, and that has to be turned outwards.", "check_against_measurements": "Three thresholds in r²SCAN were checked against electron-beam damage. A threshold's largest part is the energy to free an atom, which was checked by 24 elements' cohesive energies, without zero-point or spin–orbit terms. In r²SCAN those are a mean of 0.36 eV (6%) off, and the differences between elements 0.51 eV (25%), of which 94% have the right sign. The three thresholds meet the marks that were set beforehand, and those differences miss theirs, of 20%. Neither check has a surface of this sort, so it's unchecked.", "slab": "Mo₁₆O₁₆S₃₂, over 140 Å². The sheet has the bulk crystal's lattice, and hangs free. The modified layer is the lowest, in r²SCAN+rVV10 in our DFT code, of those that learned potentials proposed after 32,330 trial structures. A plasma leaves a layer that is less ordered, and often thicker. Its lattice is r²SCAN+rVV10's, from our DFT code. Its free atoms were relaxed in r²SCAN in VASP, to a largest force of 0.04 eV/Å.", "threshold_in_r²SCAN": {"no_threshold": "The search was stopped unfinished, for want of computing time. A kick of 1.61 eV took the O off, as O₂S. The threshold may be lower."}, "the_kicked_atoms": {"about": "In r²SCAN, before the kick. Bonds are judged by distance, up to 1.25 times the covalent radii's sum, but none is counted between a compound's cations, and only one for an H on a non-metal. Bader's charges scatter by about 0.1 e between like atoms.", "kicked_mass_Da": 64.1, "depth_of_the_O_under_the_highest_atom_Å": 1.4, "bonds_to_the_rest_Å": {"O–S": [1.65]}, "bonds_within_the_group_Å": {"O–S": [1.66], "S–O": [1.45]}, "in_the_way": "Going straight, a kicked S would pass 2.48 Å from S 34. They're 2.83 Å apart at rest, and their covalent radii sum to 2.10.", "Bader_charges_e": {"the_kicked_O": -1.18, "the_whole_group": -0.49, "mean_of_the_atoms_that_hold_it": {"S": 3.88}}, "the_slab's_gap_on_these_k_points_eV": 0.12, "the_slab's_moment_μB": 1.72}, "frozen_removal_energy": {"about": "The energy to take the kicked atoms far away with every atom frozen, theirs and the slab's, as single points on the r²SCAN structure. The slab and the free atoms are each neutral, and each the lowest that a few starting spins led to. The other methods start from r²SCAN's electronic states, and only rVV10 has long-range dispersion. Nothing relaxes, so it's more than a desorption energy.", "eV": {"r²SCAN": 1.83, "r²SCAN+rVV10": 2.1, "PBEsol": 1.77, "RPBE": 0.91, "HSE06": 1.88}, "the_methods": "agree that it costs energy", "spread_eV": 1.19, "spread_%_of_r²SCAN's": 65.2, "moments_in_r²SCAN_μB": {"free O₂S": 0, "the slab that is left": 1.89}}, "trials_in_r²SCAN": [{"kick_eV": 1.463, "outcome": "the O turned back", "after_fs": 641, "steps_calculated": 215, "highest_rise_of_the_group's_centre_Å": 5.22, "drift_of_the_total_energy_%_of_the_kick": 6.2}, {"kick_eV": 1.559, "outcome": "O₂S comes clear, but would fall back", "after_fs": 518, "steps_calculated": 174, "highest_rise_of_the_group's_centre_Å": 6.27, "binding_that_remains_eV": 0.09, "spare_eV": -0.04, "drift_of_the_total_energy_%_of_the_kick": 8.7}, {"kick_eV": 1.61, "outcome": "O₂S leaves", "after_fs": 509, "steps_calculated": 171, "highest_rise_of_the_group's_centre_Å": 6.52, "binding_that_remains_eV": 0.09, "spare_eV": 0.03, "drift_of_the_total_energy_%_of_the_kick": 9.0}, {"kick_eV": 1.662, "outcome": "O₂S leaves", "after_fs": 506, "steps_calculated": 170, "highest_rise_of_the_group's_centre_Å": 6.69, "binding_that_remains_eV": 0.09, "spare_eV": 0.09, "drift_of_the_total_energy_%_of_the_kick": 10.1}, {"kick_eV": 1.889, "outcome": "O₂S leaves", "after_fs": 383, "steps_calculated": 129, "highest_rise_of_the_group's_centre_Å": 6.19, "binding_that_remains_eV": 0.09, "spare_eV": 0.53, "drift_of_the_total_energy_%_of_the_kick": 6.7}, {"kick_eV": 2.438, "outcome": "O₂S leaves", "after_fs": 342, "steps_calculated": 116, "highest_rise_of_the_group's_centre_Å": 6.24, "binding_that_remains_eV": 0.05, "spare_eV": 0.67, "drift_of_the_total_energy_%_of_the_kick": 6.5}, {"kick_eV": 2.858, "outcome": "O₂S leaves", "after_fs": 316, "steps_calculated": 110, "highest_rise_of_the_group's_centre_Å": 6.21, "binding_that_remains_eV": 0.05, "spare_eV": 0.69, "drift_of_the_total_energy_%_of_the_kick": 6.0}], "the_slowest_flight_that_left": {"about": "In r²SCAN, after the kick of 1.61 eV. The rise, the kinetic energy and the pull are along the normal, for the centre of mass of the kicked atoms with any ligands that hung on them, less any that have broken away. Their moment is that within the PAW spheres, which hold only part of it.", "columns": ["fs", "rise_Å", "kinetic_energy_eV", "the_cell's_potential_energy_eV", "pull_back_eV_per_Å", "moment_μB"], "rows": [[26.04, 0.52, 0.99, 1.35, 0.51], [56.04, 1.0, 0.84, 0.22, -0.4, 0.58], [86.04, 1.51, 1.06, 0.3, -0.4, 0.62], [116.04, 2.05, 1.02, 0.34, 0.7, 0.5], [146.04, 2.53, 0.74, 0.23, -0.2, 0.55], [176.04, 3.01, 0.94, 0.41, 0.16, 0.51], [209.04, 3.52, 0.64, 0.41, 0.61, 0.38], [251.04, 4.02, 0.34, 0.35, -0.06, 0.39], [296.03, 4.53, 0.43, 0.42, 0.39, 0.3], [344.03, 5.01, 0.23, 0.5, 0.56, 0.23], [404.03, 5.52, 0.33, 0.47, -0.2, 0.0], [455.03, 6.02, 0.31, 0.53, 0.06, 0.0], [509.03, 6.52, 0.58, 0.04, 0.0]], "hardest_pull_eV_per_Å": 1.69, "at_a_rise_of_Å": 0.42, "as_O₂S_comes_clear": {"angle_from_the_normal_deg": 54, "kinetic_energy_of_its_sideways_motion_eV": 0.51, "kinetic_energy_of_its_rotation_and_vibration_eV": 0.05, "kinetic_energy_of_the_slab_eV": 0.35, "largest_move_of_an_atom_of_the_slab_Å": 3.45}}, "tests_of_the_method": {"The frozen removal energy in r²SCAN on a shifted 2×2 mesh": {"eV": 1.83, "difference_eV": 0.0, "difference_%": 0.0}}, "structure": {"about": "In Å, with atoms counted from 0.", "cell": [[12.693, 0.0, 0.0], [-6.346, 10.992, 0.0], [0.0, 0.0, 22.1]], "symbols": ["S", "S", "S", "S", "S", "S", "S", "S", "S", "S", "S", "S", "S", "S", "S", "S", "Mo", "Mo", "Mo", "Mo", "Mo", "Mo", "Mo", "Mo", "Mo", "Mo", "Mo", "Mo", "Mo", "Mo", "Mo", "Mo", "S", "S", "S", "S", "S", "S", "S", "S", "S", "S", "S", "S", "S", "S", "S", "S", "O", "O", "O", "O", "O", "O", "O", "O", "O", "O", "O", "O", "O", "O", "O", "O"], "positions": [[1.565, 0.897, 1.93], [0.018, 3.726, 1.989], [-1.776, 6.291, 1.707], [-3.11, 9.162, 1.966], [4.772, 0.874, 1.979], [3.162, 3.666, 1.962], [1.503, 6.432, 2.12], [-0.018, 9.002, 2.252], [7.931, 0.825, 2.04], [6.334, 3.628, 1.93], [4.732, 6.43, 1.972], [3.109, 9.141, 2.061], [11.096, 0.893, 1.973], [9.501, 3.598, 1.943], [7.882, 6.41, 1.907], [6.33, 9.167, 1.822], [-0.002, 1.842, 3.514], [-1.67, 4.665, 3.45], [-3.146, 7.231, 3.423], [-4.805, 10.029, 3.455], [3.15, 1.805, 3.487], [1.666, 4.625, 3.559], [-1.28, 6.451, 7.814], [-1.54, 10.106, 3.591], [6.344, 1.831, 3.538], [4.781, 4.567, 3.51], [3.192, 7.285, 3.59], [1.566, 10.07, 3.672], [9.526, 1.801, 3.545], [7.907, 4.566, 3.476], [6.346, 7.401, 3.452], [4.815, 10.033, 3.502], [1.559, 0.857, 5.053], [-0.031, 3.761, 5.042], [-4.348, 6.905, 8.863], [-3.197, 9.092, 5.022], [4.712, 0.975, 5.073], [3.219, 3.601, 5.059], [1.972, 6.372, 6.683], [-0.107, 9.397, 6.666], [7.941, 0.96, 5.141], [6.361, 3.676, 5.082], [4.853, 6.425, 5.077], [3.256, 9.137, 5.13], [11.149, 0.881, 5.084], [9.513, 3.694, 5.043], [7.936, 6.444, 5.0], [6.684, 8.747, 7.498], [-1.806, 6.301, 4.539], [-0.039, 9.433, 5.03], [1.197, 9.016, 7.094], [1.864, 6.267, 4.862], [-1.858, 4.873, 7.517], [-6.323, 9.152, 4.563], [6.463, 10.176, 7.569], [-5.212, 6.018, 8.164], [-4.025, 6.71, 10.221], [2.63, 5.186, 7.158], [-0.773, 6.446, 9.428], [-0.614, 10.637, 7.14], [-3.13, 7.256, 8.022], [7.606, 8.384, 8.825], [0.467, 6.173, 6.888], [-1.118, 8.314, 6.865]], "held_atoms": [], "kicked_atoms": [61, 47, 54], "direction_of_the_kick": [0, 0, 1], "moves_of_over_0.2_Å_by_the_end_of_the_trial_at_1.61_eV": {"S 2": [-0.19, -0.06, -0.06], "S 7": [-0.08, -0.15, 0.35], "Mo 22": [0.2, 0.6, 0.07], "Mo 23": [-0.08, -0.03, 0.19], "S 34": [0.38, 0.95, 1.23], "S 39": [0.13, 0.32, 0.25], "S 47": [3.03, -2.12, 7.0], "O 49": [0.03, 0.07, 0.32], "O 50": [-0.03, 0.02, 0.33], "O 52": [-0.59, 1.16, 0.28], "O 54": [4.37, -4.1, 7.63], "O 55": [0.21, 2.81, 2.0], "O 56": [-0.08, -0.21, 0.27], "O 57": [-0.47, -0.05, 0.07], "O 58": [0.41, 0.36, -0.03], "O 59": [0.46, 0.43, 0.15], "O 60": [0.41, 1.05, 1.53], "O 61": [2.3, -1.02, 4.46], "O 62": [-0.27, 0.27, -0.24], "O 63": [-0.14, 0.65, 0.46]}}, "run_times": ["r²SCAN relaxation in VASP, 2 runs (64 atoms): 1,356 to 3,691 s each on 16 vCPUs (Intel Xeon).", "single point in VASP (r²SCAN), 10 runs (61 to 64 atoms): 155 to 746 s each on 16 vCPUs (AMD EPYC, Intel Xeon).", "single points of a free atom or molecule in VASP, in several spin states (r²SCAN), 7 runs (3 atoms): 37 to 128 s each on 16 vCPUs (AMD EPYC, Intel Xeon).", "a leg of a r²SCAN trajectory in VASP, 40 runs (64 atoms): 481 to 4,956 s each on 16 vCPUs (AMD EPYC, Intel Xeon).", "single points in VASP (r²SCAN, r²SCAN+rVV10, PBEsol, RPBE), 2 runs (61 to 64 atoms): 402 to 519 s each on 16 vCPUs (AMD EPYC, Intel Xeon).", "single points of a free atom or molecule in VASP, in several spin states (r²SCAN, r²SCAN+rVV10, PBEsol, RPBE) (3 atoms): 69 s on 16 vCPUs (AMD EPYC).", "r²SCAN single point in VASP, with Bader's charges by critic2 (64 atoms): 455 s on 16 vCPUs (Intel Xeon).", "single points in VASP (r²SCAN, HSE06), 2 runs (61 to 64 atoms): 1,179 to 1,651 s each on 16 vCPUs (AMD EPYC, Intel Xeon).", "single points of a free atom or molecule in VASP, in several spin states (r²SCAN, HSE06) (3 atoms): 71 s on 16 vCPUs (AMD EPYC)."]}